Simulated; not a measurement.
{"formula": "Y2Au2In3", "space_group": "C2/m", "property": "plasma frequency and Fermi velocity", "method": {"name": "r²SCAN", "program": "The DFT code and BoltzTraP2 26.3.1", "known_error": "In our tests on 28 metals, its plasma frequencies missed the measured ones by 13% in the median and were mostly too high, most of all in the magnets Fe and FeSn, at 1.7 and 2.6 times the measured."}, "notes": ["BoltzTraP2 interpolated the bands from 1016 irreducible k-points. The sums over the Fermi surface are at 300 K, without spin–orbit coupling. The plasma frequency is Drude's, unscreened. All electrons are taken to have one mean free path λ, which isn't calculated. Correlations that make electrons heavier are left out."], "structure": {"cell": {"a": 10.883, "b": 4.379, "c": 7.423, "beta": 113.08}, "sites": [["Y", "4i", 0.3544, 0, 0.2075], ["Au", "4i", 0.3366, 0, 0.7848], ["In", "2a", 0, 0, 0], ["In", "4i", 0.1114, 0, 0.4351]], "relaxed_in": "r²SCAN", "starting_structure": "a calculated one from the Alexandria database"}, "values": {"plasma_frequency_eV": 3.96, "rms_fermi_velocity_1e5_m_per_s": 5.81, "resistivity_times_mean_free_path_1e-16_ohm_m2": 19.6, "lowest_plasma_frequency_eV": 3.3, "highest_plasma_frequency_eV": 4.37, "resistivity_times_mean_free_path_along_best_axis_1e-16_ohm_m2": 16.7, "resistivity_times_mean_free_path_along_worst_axis_1e-16_ohm_m2": 27.4}, "ground_state": {"method": "r²SCAN", "program": "dft", "energy_above_hull_meV_per_atom": 75, "magnetic_order": "none"}, "notes_on_the_results": {"notes": ["The plasma frequency is 4.37 eV at 10° from the normal to the bc plane, 4.13 along b and 3.30 at 10° from c, with a root mean square of 3.96. On their own k-mesh, these sums have 0.41 states per eV and atom at the Fermi level.", "The resistivity times λ is 16.7 × 10⁻¹⁶ Ω m² at 8° from the normal to the bc plane, 17.5 along b and 27.4 at 8° from c, with a harmonic mean of 19.6."]}, "run_times": {"this_property": ["r²SCAN single point with band energies, 5 runs (7 atoms, 288 k-points): from 10 s (bands at 134 k-points) to 21 s (bands at 1,016 k-points) on 16 vCPUs, summing to 75 s.", "BoltzTraP2, band interpolation and Boltzmann transport, 3 runs (7 atoms, 6 bands): from 8 s (134 irreducible k-points) to 13 s (1,016 irreducible k-points) on 4 vCPUs (AMD EPYC), summing to 31 s.", "Together these used 22 vCPU-minutes."]}}